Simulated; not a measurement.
{"formula": "Ni2SiO4", "space_group": "Fd-3m", "property": "altermagnetism and spin splitting", "method": {"name": "r²SCAN+U (U = 2.4 eV on Ni)", "program": "dft", "known_error": "Its classing of a given order agreed with a second analysis for all 137 antiferromagnets in our tests, so it is as sure as the calculated order and structure."}, "notes": ["These values belong to the calculated collinear order, which may well not be the real one, and another order would have others.", "The remaining notes are on the crystal's structure and ground state.", "The measured crystal that matches it was made under high pressure, and may be only metastable at normal pressure.", "In our tests on oxides of divalent Mn or Ni, the gap in r²SCAN with a U was mostly too narrow, by up to 1.8 eV.", "r²SCAN+U can choose the wrong magnetic order, or give one to a crystal that really has none."], "values": {"is_altermagnet": false, "largest_spin_moment_within_a_sphere_μB": 1.7, "best_other_order_less_best_altermagnet_meV_per_magnetic_atom": -11}, "measured": ["Measured on Si(NiO2)2 (Pnma): ordered moment 2.08 μB (for Ni, 2 K, neutron powder diffraction).", "Measured on Ni2SiO4 (Pnma): ordered moment 2.08 μB (for Ni, the larger of two sites' moments, at 2 K, by neutron diffraction, on a powder)."], "structure": {"origin_choice": 2, "cell": {"a": 8.057}, "sites": [["Ni", "16c", 0, 0, 0], ["Si", "8b", 0.375, 0.375, 0.375], ["O", "32e", 0.2563, 0.2563, 0.2563]], "relaxed_in": "r²SCAN+U (U = 2.4 eV on Ni)", "starting_structure": "a measured one from the Crystallography Open Database"}, "ground_state": {"method": "r²SCAN+U", "program": "dft", "energy_above_hull_meV_per_atom": 0, "magnetic_order": "antiferromagnetic"}, "notes_on_the_results": {"notes": ["In the calculated order, spins are opposed in 1/3 of the Ni–Ni pairs at 2.85 Å. The real crystal's pattern can be another.", "It isn't an altermagnet, since a translation takes one spin's atoms to the other's, which makes the two spins' bands the same at every k-point. Of the orders that were searched, the best altermagnet lies 11 meV per Ni higher. That compares the best order of each sort on the structure and k-points of the search's rougher runs, and so leaves out what each gains by relaxing."]}}